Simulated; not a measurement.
{"property": "adsorption energy", "adsorbate": "HNMe2", "adsorbate_name": "dimethylamine", "adsorbate_formula": "C2H7N", "surface": "a free monolayer of WS₂", "series": ["Adsorption of HNMe2 on layered materials, changing the material"], "definition": "The energy of the slab with one adsorbate, less those of the relaxed clean slab and the free adsorbate, so that a negative one means binding. It has no zero-point, thermal or spin–orbit term.", "method": "Plane-wave PAW DFT, with a dipole correction and Gaussian smearing of 0.01 eV, extrapolated to none. r²SCAN+rVV10 relaxed the slabs at a cutoff of 570 eV with a shifted 2×2 mesh. rev-vdW-DF2, RPBE-D3, HSE06-D3 and ωB97M-V are self-consistent single points on those structures, at 510 eV (570 for ωB97M-V). D3 is the dftd3 library's, with zero damping for RPBE and Becke–Johnson damping for HSE06. The free adsorbate is in a box, at Γ, relaxed from a conformer that the learned potential OrbMol chose. The DFT code's cutoffs are the middle of a smooth edge, and its single points have its search for lower electronic states. The slab's runs have no spin, and that with the adsorbate was tested for a magnetic state.", "slab": "The sheet has the bulk crystal's lattice, and one atom is held so that it can't drift. Its cell has 32 S and 16 W, and one adsorbate on one side, which is 0.72 per nm².", "search": "The learned potential PET-MAD with D3 proposed poses from 80 starts and 48 further moves. DFT took a few steps in 10 trials, and went on to relax 4. The search was for the whole molecule, and didn't look for its reactions, whose products may lie much lower. Starts were put in contact, so a barrier may lie between the gas and a structure here.", "known_errors": "Against 9 measured energies of hydrocarbons, N₂ and CO on graphite or graphene, r²SCAN+rVV10 passed our check. It missed them by 0.01 eV on average (3% of their mean), and changes between like cases by 0.02 eV (7%). The other methods' errors in the energies were 6% in rev-vdW-DF2 and 6% in RPBE-D3. No other layered crystal was checked, so this case counts as unchecked. In 76 adsorptions of molecules on silicon and, less often, its oxide and nitride, mostly weak ones, the mean differences from our values corrected to CCSD(T) were 8% (0.05 eV) for r²SCAN+rVV10, 10% for rev-vdW-DF2, 12% for ωB97M-V, 15% for RPBE-D3 and 17% for HSE06-D3. In 70 random cases, two searches that were at least as thorough as this one differed by over 0.05 eV in five (by up to 1.2 eV, or about 50%), and in a sixth only one of them found a minimum with the molecule whole. So a lower structure is missed in a few per cent or more. In 25 cases, 1.3 to 2 times the area moved the energy by 0.02 eV on average (1%), and 0.19 at most. In 27 cases on nine crystalline faces, a slab half as thick again moved it by 0.01 eV on average (1%) and 0.08 at most, but on rutile TiO₂(110) the thickness moved it by up to 0.3 eV (12%).", "adsorption_energy_eV": {"r²SCAN+rVV10": -0.38, "rev-vdW-DF2": -0.37, "RPBE-D3": -0.39, "HSE06-D3": -0.47, "ωB97M-V": -0.42}, "agreement": "The 5 functionals agree on the sign. They span 0.10 eV, or 26% of r²SCAN+rVV10's value.", "in_r²SCAN+rVV10": {"geometry": {"about": "A bond here is a distance within 0.4 Å of the sum of two covalent radii, or 0.3 Å with H.", "binding": "No atom of it is within bonding distance of the surface, and it has no ordinary hydrogen bond.", "pair_that_comes_nearest_to_a_bond_ang": {"adsorbate N to surface S": 3.17}, "height_of_its_lowest_N_over_the_outermost_S_ang": 2.67, "largest_move_in_the_slab_but_for_H_ang": {"S": 0.01}, "shortest_distance_to_its_periodic_images_ang": 8.51}, "parts_of_the_energy_eV": {"straining_the_slab": 0.0, "straining_the_adsorbate": 0.0, "joining_the_two_in_those_shapes": -0.38}, "rVV10's_term_within_the_whole_eV": -0.24, "bader_charges_e": {"net_on_the_adsorbate's_atoms": 0.03}, "dipole_of_the_free_adsorbate_debye": 0.97, "shift_of_the_vacuum_level_on_adsorption_eV": -0.37, "structure": {"about": "In Å, from the slab's nearest atom, with z along the outward normal.", "cell_ang": [[12.682, 0.0, 0.0], [-6.341, 10.983, 0.0], [0.0, 0.0, 24.0]], "adsorbate": ["C 2.77 -1.67 3.19", "N 1.57 -1.04 2.67", "C 0.35 -1.65 3.18", "H 3.65 -1.14 2.82", "H 2.81 -1.69 4.29", "H 2.82 -2.70 2.84", "H 1.57 -0.05 2.88", "H -0.52 -1.12 2.80", "H 0.30 -1.68 4.28", "H 0.30 -2.68 2.82"], "nearest_atoms_of_the_slab": ["S 0.00 0.00 0.00", "S 3.18 0.00 0.00", "S 1.59 -2.76 0.00", "S -1.58 -2.75 0.00", "S 4.76 -2.75 0.00", "S 0.01 -5.49 0.00", "S 3.17 -5.49 0.00", "S 1.59 2.74 0.00", "S -3.17 0.00 0.00", "S 6.34 0.00 0.00"]}}, "orbital_levels_from_the_vacuum_eV": {"about": "A thin slab's edges differ from a thick crystal's, and may be those of either face. An empty level within 1.2 eV of the vacuum is left out.", "r²SCAN+rVV10": {"clean_slab_over_the_whole_zone": {"highest_filled": -5.95, "lowest_empty": -3.98}, "free_adsorbate": {"highest_filled": -5.28}, "clean_slab_on_the_mesh": {"highest_filled": -6.01, "lowest_empty": -3.9}, "with_the_adsorbate_on_the_mesh": {"highest_filled": -5.43, "lowest_empty": -3.53, "shares_of_those_on_the_adsorbate": [0.78, 0.0]}}, "HSE06": {"clean_slab_over_the_whole_zone": {"highest_filled": -6.12, "lowest_empty": -3.79}, "free_adsorbate": {"highest_filled": -6.07}, "clean_slab_on_the_mesh": {"highest_filled": -6.19, "lowest_empty": -3.69}, "with_the_adsorbate_on_the_mesh": {"highest_filled": -5.83, "lowest_empty": -3.35, "shares_of_those_on_the_adsorbate": [0.06, 0.0]}}}, "runs_below": "They are those on the slab with its adsorbate, and any that ran out of memory. The references' had like inputs, and are left out with their warnings. The first steps were stopped after six on purpose, which the DFT code can call a failure.", "run_times": ["search for poses with the learned potential PET-MAD-S 1.6.0 and D3 (58 atoms): 474 s on 16 vCPUs (Intel Xeon).", "r²SCAN+rVV10 first steps from several poses in the DFT code, 3 runs (58 atoms): 360 to 662 s each on 8 vCPUs (AMD EPYC).", "r²SCAN+rVV10 relaxation, 4 runs (58 atoms): 34 to 170 s each on 8 vCPUs (AMD EPYC, Intel Xeon).", "r²SCAN+rVV10 single point, 2 runs (58 atoms): 239 to 359 s each on 8 vCPUs (AMD EPYC).", "rev-vdW-DF2 and RPBE single points (58 atoms): 56 s on 8 vCPUs (AMD EPYC).", "HSE06 single point (58 atoms): 18 s on one H200.", "ωB97M-V single point (58 atoms): 37 s on one H200."]}